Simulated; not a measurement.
{"formula": "RhSnAs", "space_group": "P2_1/c", "property": "plasma frequency and Fermi velocity", "method": {"name": "r²SCAN", "program": "The DFT code and BoltzTraP2 26.3.1", "known_error": "In our tests on 28 metals, its plasma frequencies missed the measured ones by 13% in the median and were mostly too high, most of all in the magnets Fe and FeSn, at 1.7 and 2.6 times the measured."}, "notes": ["BoltzTraP2 interpolated the bands from 1818 irreducible k-points. The sums over the Fermi surface are at 300 K, without spin–orbit coupling. The plasma frequency is Drude's, unscreened. All electrons are taken to have one mean free path λ, which isn't calculated. Correlations that make electrons heavier are left out."], "values": {"plasma_frequency_eV": 3.6, "rms_fermi_velocity_1e5_m_per_s": 4.81, "resistivity_times_mean_free_path_1e-16_ohm_m2": 19.6, "lowest_plasma_frequency_eV": 2.7, "highest_plasma_frequency_eV": 4.15, "resistivity_times_mean_free_path_along_best_axis_1e-16_ohm_m2": 16.0, "resistivity_times_mean_free_path_along_worst_axis_1e-16_ohm_m2": 31.2}, "structure": {"cell": {"a": 6.427, "b": 6.282, "c": 6.493, "beta": 113.56}, "sites": [["Rh", "4e", 0.2047, 0.017, 0.1974], ["Sn", "4e", 0.3555, 0.6343, 0.1228], ["As", "4e", 0.153, 0.131, 0.8268]], "relaxed_in": "r²SCAN", "starting_structure": "a calculated one from the Alexandria database"}, "ground_state": {"method": "r²SCAN", "program": "dft", "energy_above_hull_meV_per_atom": 74, "magnetic_order": "none"}, "notes_on_the_results": {"notes": ["The plasma frequency is 4.15 eV along b, 3.80 at 7° from [10−1] and 2.70 at 6° from [101], with a root mean square of 3.60. On their own k-mesh, these sums have 0.43 states per eV and atom at the Fermi level.", "The resistivity times λ is 16.0 × 10⁻¹⁶ Ω m² along b, 17.2 at 11° from [10−1] and 31.2 at 10° from [101], with a harmonic mean of 19.6."]}, "run_times": {"this_property": ["r²SCAN single point with band energies, 8 runs (12 atoms, 192 k-points): from 16 s (bands at 96 k-points) to 73 s (bands at 909 k-points) on 16 vCPUs (Intel Xeon), summing to 6.5 min.", "BoltzTraP2, band interpolation and Boltzmann transport, 4 runs (12 atoms): from 3 s (6 bands, 96 irreducible k-points) to 14 s (6 bands, 1,818 irreducible k-points) on 4 vCPUs (AMD EPYC), summing to 24 s.", "Together these used 1.7 vCPU-hours."]}}